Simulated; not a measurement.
{"formula": "LaH2", "space_group": "Fm-3m", "property": "relaxed structure and ground state", "method": {"name": "RPBE", "program": "dft", "in_general": "The crystal is relaxed with density functional theory in a plane-wave PAW code, using RPBE, a GGA functional, with spin. DFT starts from a learned potential's guess (PET-MAD or PET-OMat) where that lies near the starting structure, and from the starting structure too where the guess goes far. A few collinear magnetic orders are tried wherever a moment survives, and the relaxation keeps the starting symmetry unless such an order lowers it. All this is at 0 K, for perfectly ordered crystals, without zero-point energy, spin–orbit coupling, a Hubbard U or long-range dispersion forces."}, "values": {"volume_Å3_per_atom": 15.48, "density_g_per_cm3": 5.04, "formation_energy_eV_per_atom": -0.559, "band_gap_eV": 0.0, "magnetic_order": "none"}, "structure": {"cell": {"a": 5.706}, "sites": [["La", "4a", 0, 0, 0], ["H", "8c", 0.25, 0.25, 0.25]], "relaxed_in": "RPBE", "starting_structure": "a measured one from the Crystallography Open Database", "before_relaxation": {"space_group": "Fm-3m", "cell": {"a": 5.658}, "sites": [["La", "4a", 0, 0, 0], ["H", "8c", 0.25, 0.25, 0.25]]}}, "measured": ["Measured at an unlisted temperature: a = 5.658 Å (Zeitschrift für Physikalische Chemie (Frankfurt Am Main) 114, 45, 1979; COD 1538926). The relaxed volume is 2.6% larger."], "notes_on_the_results": {"notes": ["Relaxed LaH₂: space group Fm-3m, 3 atoms in the primitive cell, 15.48 Å³ per atom, 5.04 g/cm³", "Neighbours: La has 8 H at 2.47 Å and 12 La at 4.03 Å [LaH₈ cube]. H has 4 La at 2.47 Å.", "Formation energy: −0.559 eV per atom, from double hcp La (space group P6_3/mmc) and H₂ molecules.", "Magnetism: no moments. No lower state came from starting with parallel or opposed spins.", "Band gap (RPBE): none, so it is a metal. The density of states at the Fermi level, averaged over about 0.1 eV, is 0.34 per eV per atom."]}, "run_times": {"this_calculation": ["RPBE single point, 7 runs: from 3 s (3 atoms, 9×9×9 k-mesh, light settings) to 5 s (6 atoms, 432 k-points, spin-polarised, light settings) on 4 vCPUs, summing to 30 s.", "RPBE relaxation, 2 runs (3 atoms): 5 s (9×9×9 k-mesh, 4 steps) and 6 s (17×17×17 k-mesh, 2 steps) on 4 vCPUs (Intel Xeon).", "RPBE single point with band energies (3 atoms, 1,024 k-points, bands at 145 k-points): 5 s on 4 vCPUs (Intel Xeon).", "Together these used 3.1 vCPU-minutes."]}}